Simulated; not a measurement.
{"series": "Capture at the (0/-1) level of defects on a site of Te in zinc-blende CdTe", "what_changes": "the atom that is put in", "about": "These values are gathered from the members' own records, and the series may have further members that aren't given here. A pair of members is compared in the methods that have both. The methods disagree on it if two put it in opposite orders, each by more than any stated margin, and it's otherwise too close to tell if one is within that margin. Signs are counted likewise. A percentage is null where the mean size is within the margin. Agreement between methods doesn't show that they're right.", "quantities": [{"quantity": "the level above the valence band, in eV", "methods_and_checks": ["DFT, in supercells of 120 to 224 sites, with the screened hybrid HSE06, r²SCAN with 1/ε∞ of exact exchange (DD-r²SCAN), the middle-range hybrid HISS and plain r²SCAN. Each has its own band edges and its own curves, along the line between the two charges' minima. A small v is a vacancy. HSE06's levels passed their lab check, missing 55 measured ones, mostly in Si, Ge and GaN, by 0.13 eV on average (10% of the gap), while HISS's and r²SCAN's failed it. HSE06's differences within a host missed by 0.14 eV, nearly their own mean size, its only three in oxides were about 0.4 eV too shallow, and no gate oxide or silicon nitride was checked."], "members": [{"member": "F_Te", "note": "0 is never the stable charge. Its own record has further notes. In F_Te(-1), F has left its site.", "HSE06": 0.97, "HISS": 1.19}, {"member": "As_Te", "note": "0 is never the stable charge.", "HSE06": 0.15, "DD-r²SCAN": 0.25, "HISS": 0.26}], "agreement": {"margin": 0.03, "all methods": {"on_each_member's_sign": {"agree": 2, "disagree": 0}, "on_each_pair's_order": {"agree": 1, "disagree": 0}}, "HISS against HSE06": {"on_each_member's_sign": {"agree": 2, "disagree": 0}, "on_each_pair's_order": {"agree": 1, "disagree": 0}, "mean_difference": 0.165, "mean_absolute_difference_as_percent_of_the_mean_size": 29.5, "mean_absolute_difference_in_changes_between_members_as_percent_of_their_mean_size": 13.4}}}, {"quantity": "the mean of the two charges' relaxation energies, in eV", "methods_and_checks": ["DFT, in supercells of 120 to 224 sites, with the screened hybrid HSE06, r²SCAN with 1/ε∞ of exact exchange (DD-r²SCAN), the middle-range hybrid HISS and plain r²SCAN. Each has its own band edges and its own curves, along the line between the two charges' minima. A small v is a vacancy. These missed their lab check: 20 in HSE06, mostly in GaN, were too large by 0.17 eV on average (53% of their mean), as an offset and not a factor, though changes within a host were good to 28%."], "members": [{"member": "F_Te", "note": "0 is never the stable charge. Its own record has further notes. In F_Te(-1), F has left its site.", "HISS": 0.8}, {"member": "As_Te", "note": "0 is never the stable charge. HSE06's, DD-r²SCAN's and HISS's rest on an extended curve.", "HSE06": 0.15, "DD-r²SCAN": 0.17, "HISS": 0.42}]}, {"quantity": "the classical barrier to capturing an electron, in eV, where the level is in the gap and the curves give one under 2.5", "methods_and_checks": ["DFT, in supercells of 120 to 224 sites, with the screened hybrid HSE06, r²SCAN with 1/ε∞ of exact exchange (DD-r²SCAN), the middle-range hybrid HISS and plain r²SCAN. Each has its own band edges and its own curves, along the line between the two charges' minima. A small v is a vacancy. These missed their lab check: half of 16 in HSE06 were 0.12 to 2.3 eV where the measured activation energy is under 0.09, so a high one doesn't show that the real capture is slow."], "members": [{"member": "F_Te", "note": "0 is never the stable charge. Its own record has further notes. In F_Te(-1), F has left its site.", "HSE06": 0.02, "HISS": 0.03}, {"member": "As_Te", "note": "0 is never the stable charge. DD-r²SCAN's rests on an extended curve."}]}, {"quantity": "the classical barrier to capturing a hole, in eV, where the level is in the gap and the curves give one under 2.5", "methods_and_checks": ["DFT, in supercells of 120 to 224 sites, with the screened hybrid HSE06, r²SCAN with 1/ε∞ of exact exchange (DD-r²SCAN), the middle-range hybrid HISS and plain r²SCAN. Each has its own band edges and its own curves, along the line between the two charges' minima. A small v is a vacancy. These missed their lab check: half of 16 in HSE06 were 0.12 to 2.3 eV where the measured activation energy is under 0.09, so a high one doesn't show that the real capture is slow."], "members": [{"member": "F_Te", "note": "0 is never the stable charge. Its own record has further notes. In F_Te(-1), F has left its site. HSE06's and HISS's rest on an extended curve."}, {"member": "As_Te", "note": "0 is never the stable charge. HSE06's, DD-r²SCAN's and HISS's rest on an extended curve.", "HSE06": 0.0, "DD-r²SCAN": 0.04, "HISS": 0.0}]}]}